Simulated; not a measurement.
{"material": "amorphous Ti₀.₈Al₀.₂O₁.₆₃N₀.₁₈ on GaN", "family": "amorphous insulators on GaN and silicon carbide", "design": {"channel": "GaN", "host": "Ti", "guest": "Al", "share": 0.2, "nitrogen": 0.1}, "what": "one periodic stack of amorphous Ti₀.₈Al₀.₂O₁.₆₃N₀.₁₈ and GaN(0001), with two interfaces", "formula": "Al8Ga120Ti32H18N128O73", "method": "Quenched from the melt with the learned potential PET-MAD, and partly relaxed in r²SCAN with the channel's inner planes held. The barriers use this stack's line-up, HSE06 edges for the channel, and dielectric-dependent PBE0 edges for the vibrating glass. The channel is two mirrored halves, whose backs are capped with hydrogen and face each other across a gap.", "check_against_measurements": {"summary": "Barriers for holes were compared with 18 photoemission values from three groups, mostly of simple oxides on GaN. A change of insulator within one group's values was 0.63 eV off, against 1.03 eV for predicting no change, but among the metal oxides alone it was hardly better than predicting no change. Barriers for electrons failed the same check (1.6 eV off, no better than no change), and oxynitrides, the interface's own dipole and the other properties are unchecked.", "properties": {"barrier for holes": {"bar": "missed, with an error in a change of 0.63 eV, where 0.5 was allowed and predicting no change gives 1.03", "least_change_taken_as_resolved": "0.65 eV"}}, "failed": {"barrier for electrons": "an error in a change of 1.63 eV, against a bar of 0.50 and 1.60 for predicting no change"}}, "known_limit": "Against 12 measured cases on GaN and SiC, ten of this method's conduction edges were within about 0.8 eV, as often high as low. MgO's was about 3 eV too low, and that of an oxide of Al and Ti 1.5 eV too high. So a change in the barrier for electrons between insulators was no better than predicting none.", "caveats": ["By our own rule, a cell is partly crystallised if its cations' strongest Bragg peak is over half a perfect crystal's. Glassy ones have 0.15 to 0.4 of it, and some lie between.", "The hybrid's gaps of these glasses can miss those of real films by about 2 eV either way. Silica's is 9.9 eV against a measured 8.9 (Afanas'ev and Stesmans, 2000), and MgO's barriers on GaN are 2.3 eV for holes and 0.1 for electrons, against a measured 1.2 and 2.8 (Supardan and colleagues, 2019)."], "why_null": "On GaN, this method put the conduction edge about 3 eV too low for MgO, and 1.5 eV too high for an oxide of Al and Ti, so it gives no barrier for electrons for insulators like those.", "against_photoemission": "This very pair wasn't compared. In the check's TiO₂ on GaN, the insulator's conduction edge over the channel's valence edge is 0.53 eV above one group's measured value, and the barrier for holes is 0.34 eV above one group's measured value. Nitrogen moves the valence edge, and this design may miss by another amount.", "quench_ps": 14.1, "partly_crystallised": false, "strongest_bragg_peak_of_the_cations": 0.404, "barriers_ev": {"electrons": null, "holes": 0.167}, "r2scan_gap_at_one_k_point_ev": 1.636, "largest_force_left_ev_angstrom": 0.107, "structure_from_learned_potential": {"lattice_angstrom": [[9.567, 5.524, 0.0], [-9.567, 5.524, 0.0], [0.0, 0.0, 45.191]], "sites_fractional": [["Ga", 0.9974, 0.4972, 0.6218], ["Ga", 0.1634, 0.838, 0.6192], ["Ga", 0.9947, 0.999, 0.6203], ["Ga", 0.1653, 0.336, 0.6222], ["Ga", 0.3285, 0.6671, 0.6203], ["Ga", 0.3337, 0.1712, 0.6221], ["Ga", 0.4958, 0.503, 0.6193], ["Ga", 0.6636, 0.8335, 0.6184], ["Ga", 0.4969, 0.0011, 0.6199], ["Ga", 0.6648, 0.3356, 0.6261], ["Ga", 0.8277, 0.6665, 0.6186], ["Ga", 0.8329, 0.1663, 0.6201], ["N", 0.161, 0.6682, 0.6071], ["N", 0.331, 0.0043, 0.6061], ["N", 0.1648, 0.1678, 0.6083], ["N", 0.3283, 0.5005, 0.6059], ["N", 0.4955, 0.8334, 0.6065], ["N", 0.5014, 0.3362, 0.608], ["N", 0.6625, 0.6667, 0.605], ["N", 0.8303, 0.9997, 0.605], ["N", 0.6657, 0.1707, 0.6085], ["N", 0.8301, 0.4977, 0.6082], ["N", 0.9955, 0.8332, 0.6056], ["N", 0.9996, 0.3342, 0.6063], ["Ga", 0.1655, 0.6664, 0.5636], ["Ga", 0.333, 0.001, 0.5632], ["Ga", 0.1668, 0.1672, 0.5642], ["Ga", 0.3323, 0.4997, 0.5632], ["Ga", 0.4992, 0.8332, 0.5632], ["Ga", 0.501, 0.3334, 0.5643], ["Ga", 0.666, 0.6666, 0.5625], ["Ga", 0.8333, 0.0002, 0.5627], ["Ga", 0.6669, 0.1683, 0.5643], ["Ga", 0.8325, 0.4985, 0.5643], ["Ga", 0.9994, 0.8335, 0.5628], ["Ga", 0.0006, 0.3337, 0.5635], ["N", 0.0, 0.5, 0.5492], ["N", 0.1667, 0.8333, 0.5492], ["N", 0.0, 0.0, 0.5492], ["N", 0.1667, 0.3333, 0.5492], ["N", 0.3333, 0.6667, 0.5492], ["N", 0.3333, 0.1667, 0.5492], ["N", 0.5, 0.5, 0.5492], ["N", 0.6667, 0.8333, 0.5492], ["N", 0.5, 0.0, 0.5492], ["N", 0.6667, 0.3333, 0.5492], ["N", 0.8333, 0.6667, 0.5492], ["N", 0.8333, 0.1667, 0.5492], ["Ga", 0.0, 0.5, 0.5059], ["Ga", 0.1667, 0.8333, 0.5059], ["Ga", 0.0, 0.0, 0.5059], ["Ga", 0.1667, 0.3333, 0.5059], ["Ga", 0.3333, 0.6667, 0.5059], ["Ga", 0.3333, 0.1667, 0.5059], ["Ga", 0.5, 0.5, 0.5059], ["Ga", 0.6667, 0.8333, 0.5059], ["Ga", 0.5, 0.0, 0.5059], ["Ga", 0.6667, 0.3333, 0.5059], ["Ga", 0.8333, 0.6667, 0.5059], ["Ga", 0.8333, 0.1667, 0.5059], ["N", 0.1667, 0.6667, 0.4918], ["N", 0.3333, 1.0, 0.4918], ["N", 0.1667, 0.1667, 0.4918], ["N", 0.3333, 0.5, 0.4918], ["N", 0.5, 0.8333, 0.4918], ["N", 0.5, 0.3333, 0.4918], ["N", 0.6667, 0.6667, 0.4918], ["N", 0.8333, 1.0, 0.4918], ["N", 0.6667, 0.1667, 0.4918], ["N", 0.8333, 0.5, 0.4918], ["N", 0.0, 0.8333, 0.4918], ["N", 1.0, 0.3333, 0.4918], ["Ga", 0.1667, 0.6667, 0.4485], ["Ga", 0.3333, 1.0, 0.4485], ["Ga", 0.1667, 0.1667, 0.4485], ["Ga", 0.3333, 0.5, 0.4485], ["Ga", 0.5, 0.8333, 0.4485], ["Ga", 0.5, 0.3333, 0.4485], ["Ga", 0.6667, 0.6667, 0.4485], ["Ga", 0.8333, 1.0, 0.4485], ["Ga", 0.6667, 0.1667, 0.4485], ["Ga", 0.8333, 0.5, 0.4485], ["Ga", 0.0, 0.8333, 0.4485], ["Ga", 1.0, 0.3333, 0.4485], ["N", 0.0, 0.5, 0.4343], ["N", 0.1667, 0.8333, 0.4343], ["N", 0.0, 0.0, 0.4343], ["N", 0.1667, 0.3333, 0.4343], ["N", 0.3333, 0.6667, 0.4343], ["N", 0.3333, 0.1667, 0.4343], ["N", 0.5, 0.5, 0.4343], ["N", 0.6667, 0.8333, 0.4343], ["N", 0.5, 0.0, 0.4343], ["N", 0.6667, 0.3333, 0.4343], ["N", 0.8333, 0.6667, 0.4343], ["N", 0.8333, 0.1667, 0.4343], ["Ga", 0.0, 0.5, 0.391], ["Ga", 0.1667, 0.8333, 0.391], ["Ga", 0.0, 0.0, 0.391], ["Ga", 0.1667, 0.3333, 0.391], ["Ga", 0.3333, 0.6667, 0.391], ["Ga", 0.3333, 0.1667, 0.391], ["Ga", 0.5, 0.5, 0.391], ["Ga", 0.6667, 0.8333, 0.391], ["Ga", 0.5, 0.0, 0.391], ["Ga", 0.6667, 0.3333, 0.391], ["Ga", 0.8333, 0.6667, 0.391], ["Ga", 0.8333, 0.1667, 0.391], ["N", 0.1667, 0.6667, 0.3768], ["N", 0.3333, 1.0, 0.3768], ["N", 0.1667, 0.1667, 0.3768], ["N", 0.3333, 0.5, 0.3768], ["N", 0.5, 0.8333, 0.3768], ["N", 0.5, 0.3333, 0.3768], ["N", 0.6667, 0.6667, 0.3768], ["N", 0.8333, 1.0, 0.3768], ["N", 0.6667, 0.1667, 0.3768], ["N", 0.8333, 0.5, 0.3768], ["N", 0.0, 0.8333, 0.3768], ["N", 1.0, 0.3333, 0.3768], ["H", 0.3333, 1.0, 0.3543], ["H", 0.1667, 0.1667, 0.3543], ["H", 0.3333, 0.5, 0.3543], ["H", 0.5, 0.8333, 0.3543], ["H", 0.6667, 0.6667, 0.3543], ["H", 0.6667, 0.1667, 0.3543], ["H", 0.8333, 0.5, 0.3543], ["H", 0.0, 0.8333, 0.3543], ["H", 1.0, 0.3333, 0.3543], ["Ga", 0.9984, 0.499, 0.0001], ["Ga", 0.1662, 0.8343, 0.0021], ["Ga", 0.0034, 0.9987, 0.0008], ["Ga", 0.1695, 0.3367, 0.0011], ["Ga", 0.334, 0.6677, 0.0006], ["Ga", 0.3397, 0.1692, 0.9991], ["Ga", 0.5025, 0.5047, 0.9998], ["Ga", 0.6646, 0.8343, 0.0016], ["Ga", 0.4985, 0.0012, 0.0018], ["Ga", 0.6686, 0.3386, 0.0004], ["Ga", 0.8294, 0.67, 0.9998], ["Ga", 0.84, 0.1655, 0.9978], ["N", 0.1655, 0.6651, 0.0137], ["N", 0.333, 0.0024, 0.015], ["N", 0.1708, 0.169, 0.013], ["N", 0.3351, 0.5023, 0.0147], ["N", 0.4986, 0.835, 0.0154], ["N", 0.5019, 0.3368, 0.0146], ["N", 0.6661, 0.6695, 0.0149], ["N", 0.8353, 0.9997, 0.0139], ["N", 0.6721, 0.1697, 0.012], ["N", 0.8358, 0.5053, 0.0141], ["N", 0.9972, 0.8313, 0.015], ["N", 0.0002, 0.3337, 0.014], ["Ga", 0.1665, 0.666, 0.0574], ["Ga", 0.3334, 0.0009, 0.0579], ["Ga", 0.1679, 0.1671, 0.0571], ["Ga", 0.3341, 0.5005, 0.0576], ["Ga", 0.4997, 0.8332, 0.0581], ["Ga", 0.5001, 0.3338, 0.0574], ["Ga", 0.6666, 0.6667, 0.0578], ["Ga", 0.8337, 0.0003, 0.0573], ["Ga", 0.6683, 0.1675, 0.0567], ["Ga", 0.8339, 0.5011, 0.0574], ["Ga", 0.9989, 0.8326, 0.0579], ["Ga", 0.9997, 0.3331, 0.0573], ["N", 0.0, 0.5, 0.0716], ["N", 0.1667, 0.8333, 0.0716], ["N", 0.0, 0.0, 0.0716], ["N", 0.1667, 0.3333, 0.0716], ["N", 0.3333, 0.6667, 0.0716], ["N", 0.3333, 0.1667, 0.0716], ["N", 0.5, 0.5, 0.0716], ["N", 0.6667, 0.8333, 0.0716], ["N", 0.5, 0.0, 0.0716], ["N", 0.6667, 0.3333, 0.0716], ["N", 0.8333, 0.6667, 0.0716], ["N", 0.8333, 0.1667, 0.0716], ["Ga", 0.0, 0.5, 0.1149], ["Ga", 0.1667, 0.8333, 0.1149], ["Ga", 0.0, 0.0, 0.1149], ["Ga", 0.1667, 0.3333, 0.1149], ["Ga", 0.3333, 0.6667, 0.1149], ["Ga", 0.3333, 0.1667, 0.1149], ["Ga", 0.5, 0.5, 0.1149], ["Ga", 0.6667, 0.8333, 0.1149], ["Ga", 0.5, 0.0, 0.1149], ["Ga", 0.6667, 0.3333, 0.1149], ["Ga", 0.8333, 0.6667, 0.1149], ["Ga", 0.8333, 0.1667, 0.1149], ["N", 0.1667, 0.6667, 0.1291], ["N", 0.3333, 1.0, 0.1291], ["N", 0.1667, 0.1667, 0.1291], ["N", 0.3333, 0.5, 0.1291], ["N", 0.5, 0.8333, 0.1291], ["N", 0.5, 0.3333, 0.1291], ["N", 0.6667, 0.6667, 0.1291], ["N", 0.8333, 1.0, 0.1291], ["N", 0.6667, 0.1667, 0.1291], ["N", 0.8333, 0.5, 0.1291], ["N", 0.0, 0.8333, 0.1291], ["N", 1.0, 0.3333, 0.1291], ["Ga", 0.1667, 0.6667, 0.1724], ["Ga", 0.3333, 1.0, 0.1724], ["Ga", 0.1667, 0.1667, 0.1724], ["Ga", 0.3333, 0.5, 0.1724], ["Ga", 0.5, 0.8333, 0.1724], ["Ga", 0.5, 0.3333, 0.1724], ["Ga", 0.6667, 0.6667, 0.1724], ["Ga", 0.8333, 1.0, 0.1724], ["Ga", 0.6667, 0.1667, 0.1724], ["Ga", 0.8333, 0.5, 0.1724], ["Ga", 0.0, 0.8333, 0.1724], ["Ga", 1.0, 0.3333, 0.1724], ["N", 0.0, 0.5, 0.1866], ["N", 0.1667, 0.8333, 0.1866], ["N", 0.0, 0.0, 0.1866], ["N", 0.1667, 0.3333, 0.1866], ["N", 0.3333, 0.6667, 0.1866], ["N", 0.3333, 0.1667, 0.1866], ["N", 0.5, 0.5, 0.1866], ["N", 0.6667, 0.8333, 0.1866], ["N", 0.5, 0.0, 0.1866], ["N", 0.6667, 0.3333, 0.1866], ["N", 0.8333, 0.6667, 0.1866], ["N", 0.8333, 0.1667, 0.1866], ["Ga", 0.0, 0.5, 0.2299], ["Ga", 0.1667, 0.8333, 0.2299], ["Ga", 0.0, 0.0, 0.2299], ["Ga", 0.1667, 0.3333, 0.2299], ["Ga", 0.3333, 0.6667, 0.2299], ["Ga", 0.3333, 0.1667, 0.2299], ["Ga", 0.5, 0.5, 0.2299], ["Ga", 0.6667, 0.8333, 0.2299], ["Ga", 0.5, 0.0, 0.2299], ["Ga", 0.6667, 0.3333, 0.2299], ["Ga", 0.8333, 0.6667, 0.2299], ["Ga", 0.8333, 0.1667, 0.2299], ["N", 0.1667, 0.6667, 0.2441], ["N", 0.3333, 1.0, 0.2441], ["N", 0.1667, 0.1667, 0.2441], ["N", 0.3333, 0.5, 0.2441], ["N", 0.5, 0.8333, 0.2441], ["N", 0.5, 0.3333, 0.2441], ["N", 0.6667, 0.6667, 0.2441], ["N", 0.8333, 1.0, 0.2441], ["N", 0.6667, 0.1667, 0.2441], ["N", 0.8333, 0.5, 0.2441], ["N", 0.0, 0.8333, 0.2441], ["N", 1.0, 0.3333, 0.2441], ["H", 0.3333, 1.0, 0.2666], ["H", 0.1667, 0.1667, 0.2666], ["H", 0.3333, 0.5, 0.2666], ["H", 0.5, 0.8333, 0.2666], ["H", 0.6667, 0.6667, 0.2666], ["H", 0.6667, 0.1667, 0.2666], ["H", 0.8333, 0.5, 0.2666], ["H", 0.0, 0.8333, 0.2666], ["H", 1.0, 0.3333, 0.2666], ["Ti", 0.6672, 0.6804, 0.9268], ["Ti", 0.1292, 0.7793, 0.7974], ["O", 0.2687, 0.966, 0.9124], ["O", 0.8127, 0.8188, 0.7036], ["Al", 0.6696, 0.3812, 0.8842], ["Ti", 0.9941, 0.2951, 0.6845], ["O", 0.786, 0.5128, 0.8558], ["N", 0.1275, 0.7109, 0.7595], ["O", 0.346, 0.6757, 0.9592], ["Ti", 0.8305, 0.4581, 0.6963], ["N", 0.6833, 0.3456, 0.8013], ["Ti", 0.8341, 0.5187, 0.9398], ["O", 0.0756, 0.0375, 0.907], ["O", 0.1774, 0.37, 0.9602], ["O", 0.3097, 0.9775, 0.7711], ["O", 0.4991, 0.6752, 0.9166], ["O", 0.9886, 0.6489, 0.696], ["O", 0.479, 0.9763, 0.9612], ["Ti", 0.7463, 0.1981, 0.7943], ["O", 0.3583, 0.3654, 0.9147], ["Al", 0.2895, 0.8501, 0.7455], ["O", 0.1456, 0.1045, 0.7552], ["O", 0.4156, 0.6786, 0.86], ["O", 0.8038, 0.6621, 0.9582], ["O", 0.6706, 0.835, 0.6594], ["N", 0.865, 0.3189, 0.7083], ["O", 0.4462, 0.8418, 0.7554], ["O", 0.4825, 0.6563, 0.7044], ["O", 0.488, 0.5287, 0.6594], ["Ti", 0.4467, 0.0558, 0.9255], ["O", 0.6671, 0.3519, 0.6683], ["O", 0.5036, 0.9415, 0.9095], ["O", 0.4431, 0.1386, 0.7095], ["O", 0.2045, 0.4742, 0.8219], ["Al", 0.3336, 0.5103, 0.6829], ["O", 0.8258, 0.4923, 0.74], ["N", 0.4999, 0.5106, 0.958], ["O", 0.9746, 0.3914, 0.7724], ["O", 0.9458, 0.6073, 0.8017], ["Ti", 0.2541, 0.6353, 0.8429], ["O", 0.8698, 0.8743, 0.7647], ["O", 0.9315, 0.0154, 0.8552], ["Ti", 0.7162, 0.7415, 0.782], ["O", 0.9491, 0.1236, 0.7124], ["O", 0.5598, 0.2607, 0.8572], ["Ti", 0.0735, 0.151, 0.8767], ["O", 0.8391, 0.4337, 0.9037], ["O", 0.8915, 0.1617, 0.9581], ["O", 0.3558, 0.1788, 0.6634], ["O", 0.8136, 0.1058, 0.7683], ["Ti", 0.6581, 0.66, 0.6833], ["Ti", 0.7695, 0.148, 0.733], ["Al", 0.2244, 0.0658, 0.7848], ["O", 0.645, 0.8358, 0.9606], ["O", 0.9836, 0.6952, 0.9174], ["Al", 0.5426, 0.801, 0.7292], ["O", 0.6612, 0.5113, 0.9121], ["O", 0.1752, 0.4866, 0.9139], ["O", 0.0789, 0.9279, 0.7128], ["O", 0.5864, 0.6977, 0.7527], ["Ti", 0.9924, 0.0012, 0.7369], ["O", 0.9899, 0.7844, 0.865], ["O", 0.6699, 0.9667, 0.7137], ["Ti", 0.4906, 0.3495, 0.9375], ["O", 0.5834, 0.7876, 0.8079], ["O", 0.1223, 0.2318, 0.7986], ["Ti", 0.0986, 0.8868, 0.9301], ["O", 0.5143, 0.3464, 0.7425], ["O", 0.2983, 0.6462, 0.6607], ["O", 0.6917, 0.7219, 0.8759], ["O", 0.3547, 0.2061, 0.8068], ["O", 0.1003, 0.6048, 0.8647], ["O", 0.9656, 0.9649, 0.6607], ["Ti", 0.4963, 0.8264, 0.9406], ["Ti", 0.9553, 0.6117, 0.8784], ["O", 0.6798, 0.38, 0.9602], ["Ti", 0.3456, 0.5033, 0.9334], ["Al", 0.7686, 0.5372, 0.8155], ["Ti", 0.0434, 0.3328, 0.8028], ["O", 0.2162, 0.2657, 0.8546], ["O", 0.2895, 0.833, 0.7061], ["Ti", 0.4741, 0.875, 0.7984], ["O", 0.1024, 0.9231, 0.8062], ["N", 0.4852, 0.487, 0.8322], ["Ti", 0.4671, 0.4873, 0.7436], ["O", 0.1764, 0.3594, 0.6634], ["O", 0.154, 0.8425, 0.9623], ["Ti", 0.1655, 0.6439, 0.6879], ["O", 0.3876, 0.1837, 0.9588], ["O", 0.6903, 0.5616, 0.7791], ["N", 0.57, 0.064, 0.8104], ["O", 0.1563, 0.8634, 0.6602], ["Ti", 0.8597, 0.8272, 0.8563], ["O", 0.9953, 0.4735, 0.6633], ["O", 0.645, 0.513, 0.7033], ["Ti", 0.3115, 0.3541, 0.8174], ["Ti", 0.0384, 0.3629, 0.935], ["Ti", 0.5204, 0.2077, 0.8206], ["Ti", 0.4808, 0.3109, 0.6958], ["Ti", 0.3429, 0.0038, 0.6818], ["O", 0.8093, 0.6725, 0.6593], ["Ti", 0.9828, 0.8173, 0.6828], ["O", 0.5493, 0.2399, 0.9118], ["O", 0.0194, 0.988, 0.9599], ["O", 0.3627, 0.3854, 0.7076], ["Ti", 0.93, 0.0408, 0.9328], ["O", 0.8076, 0.8679, 0.9198], ["O", 0.4666, 0.9937, 0.6599], ["Al", 0.9717, 0.5458, 0.7646], ["O", 0.1853, 0.5194, 0.7073], ["O", 0.9899, 0.211, 0.9065], ["N", 0.2957, 0.7796, 0.8159], ["O", 0.7697, 0.7174, 0.823], ["Al", 0.6694, 0.3842, 0.761], ["O", 0.9659, 0.4699, 0.958], ["O", 0.8794, 0.2453, 0.8234], ["N", 0.8633, 0.1528, 0.6607], ["Ti", 0.5604, 0.6637, 0.8431], ["O", 0.364, 0.4406, 0.7744], ["O", 0.6729, 0.2168, 0.7523], ["Ti", 0.8133, 0.9813, 0.6809]]}, "structure_after_r2scan": {"lattice_angstrom": [[9.567, 5.524, 0.0], [-9.567, 5.524, 0.0], [0.0, 0.0, 45.191]], "sites_fractional": [["Ga", 0.9975, 0.4963, 0.6221], ["Ga", 0.1632, 0.8368, 0.6188], ["Ga", 0.9951, 0.9979, 0.6201], ["Ga", 0.1664, 0.3361, 0.6223], ["Ga", 0.3286, 0.6667, 0.6202], ["Ga", 0.334, 0.1705, 0.6222], ["Ga", 0.4961, 0.5021, 0.6193], ["Ga", 0.6638, 0.8326, 0.6178], ["Ga", 0.4975, 0.0002, 0.6199], ["Ga", 0.6657, 0.3349, 0.626], ["Ga", 0.8276, 0.6656, 0.6188], ["Ga", 0.8336, 0.1654, 0.6199], ["N", 0.161, 0.667, 0.607], ["N", 0.3313, 0.0036, 0.6061], ["N", 0.1652, 0.1675, 0.6083], ["N", 0.329, 0.5004, 0.6059], ["N", 0.4956, 0.8327, 0.6062], ["N", 0.5019, 0.3354, 0.608], ["N", 0.6627, 0.6655, 0.6048], ["N", 0.8312, 0.999, 0.6047], ["N", 0.6661, 0.17, 0.6083], ["N", 0.8307, 0.4973, 0.6082], ["N", 0.9953, 0.8322, 0.6054], ["N", 0.0006, 0.3341, 0.6064], ["Ga", 0.1653, 0.6661, 0.5637], ["Ga", 0.3331, 0.001, 0.5633], ["Ga", 0.1669, 0.1673, 0.5643], ["Ga", 0.3323, 0.4997, 0.5633], ["Ga", 0.499, 0.8331, 0.5631], ["Ga", 0.5011, 0.3333, 0.5644], ["Ga", 0.6662, 0.6663, 0.5625], ["Ga", 0.8336, 0.0003, 0.5626], ["Ga", 0.6669, 0.1682, 0.5644], ["Ga", 0.8327, 0.4985, 0.5644], ["Ga", 0.9993, 0.8333, 0.5629], ["Ga", 0.0008, 0.3338, 0.5636], ["N", 0.0, 0.5, 0.5492], ["N", 0.1667, 0.8333, 0.5492], ["N", 0.0, 0.0, 0.5492], ["N", 0.1667, 0.3333, 0.5492], ["N", 0.3333, 0.6667, 0.5492], ["N", 0.3333, 0.1667, 0.5492], ["N", 0.5, 0.5, 0.5492], ["N", 0.6667, 0.8333, 0.5492], ["N", 0.5, 0.0, 0.5492], ["N", 0.6667, 0.3333, 0.5492], ["N", 0.8333, 0.6667, 0.5492], ["N", 0.8333, 0.1667, 0.5492], ["Ga", 0.0, 0.5, 0.5059], ["Ga", 0.1667, 0.8333, 0.5059], ["Ga", 0.0, 0.0, 0.5059], ["Ga", 0.1667, 0.3333, 0.5059], ["Ga", 0.3333, 0.6667, 0.5059], ["Ga", 0.3333, 0.1667, 0.5059], ["Ga", 0.5, 0.5, 0.5059], ["Ga", 0.6667, 0.8333, 0.5059], ["Ga", 0.5, 0.0, 0.5059], ["Ga", 0.6667, 0.3333, 0.5059], ["Ga", 0.8333, 0.6667, 0.5059], ["Ga", 0.8333, 0.1667, 0.5059], ["N", 0.1667, 0.6667, 0.4918], ["N", 0.3333, 1.0, 0.4918], ["N", 0.1667, 0.1667, 0.4918], ["N", 0.3333, 0.5, 0.4918], ["N", 0.5, 0.8333, 0.4918], ["N", 0.5, 0.3333, 0.4918], ["N", 0.6667, 0.6667, 0.4918], ["N", 0.8333, 1.0, 0.4918], ["N", 0.6667, 0.1667, 0.4918], ["N", 0.8333, 0.5, 0.4918], ["N", 0.0, 0.8333, 0.4918], ["N", 1.0, 0.3333, 0.4918], ["Ga", 0.1667, 0.6667, 0.4485], ["Ga", 0.3333, 1.0, 0.4485], ["Ga", 0.1667, 0.1667, 0.4485], ["Ga", 0.3333, 0.5, 0.4485], ["Ga", 0.5, 0.8333, 0.4485], ["Ga", 0.5, 0.3333, 0.4485], ["Ga", 0.6667, 0.6667, 0.4485], ["Ga", 0.8333, 1.0, 0.4485], ["Ga", 0.6667, 0.1667, 0.4485], ["Ga", 0.8333, 0.5, 0.4485], ["Ga", 0.0, 0.8333, 0.4485], ["Ga", 1.0, 0.3333, 0.4485], ["N", 0.0, 0.5, 0.4343], ["N", 0.1667, 0.8333, 0.4343], ["N", 0.0, 0.0, 0.4343], ["N", 0.1667, 0.3333, 0.4343], ["N", 0.3333, 0.6667, 0.4343], ["N", 0.3333, 0.1667, 0.4343], ["N", 0.5, 0.5, 0.4343], ["N", 0.6667, 0.8333, 0.4343], ["N", 0.5, 0.0, 0.4343], ["N", 0.6667, 0.3333, 0.4343], ["N", 0.8333, 0.6667, 0.4343], ["N", 0.8333, 0.1667, 0.4343], ["Ga", 0.0, 0.5, 0.391], ["Ga", 0.1667, 0.8333, 0.391], ["Ga", 0.0, 0.0, 0.391], ["Ga", 0.1667, 0.3333, 0.391], ["Ga", 0.3333, 0.6667, 0.391], ["Ga", 0.3333, 0.1667, 0.391], ["Ga", 0.5, 0.5, 0.391], ["Ga", 0.6667, 0.8333, 0.391], ["Ga", 0.5, 0.0, 0.391], ["Ga", 0.6667, 0.3333, 0.391], ["Ga", 0.8333, 0.6667, 0.391], ["Ga", 0.8333, 0.1667, 0.391], ["N", 0.1667, 0.6667, 0.3768], ["N", 0.3333, 1.0, 0.3768], ["N", 0.1667, 0.1667, 0.3768], ["N", 0.3333, 0.5, 0.3768], ["N", 0.5, 0.8333, 0.3768], ["N", 0.5, 0.3333, 0.3768], ["N", 0.6667, 0.6667, 0.3768], ["N", 0.8333, 1.0, 0.3768], ["N", 0.6667, 0.1667, 0.3768], ["N", 0.8333, 0.5, 0.3768], ["N", 0.0, 0.8333, 0.3768], ["N", 1.0, 0.3333, 0.3768], ["H", 0.3333, 1.0, 0.3543], ["H", 0.1667, 0.1667, 0.3543], ["H", 0.3333, 0.5, 0.3543], ["H", 0.5, 0.8333, 0.3543], ["H", 0.6667, 0.6667, 0.3543], ["H", 0.6667, 0.1667, 0.3543], ["H", 0.8333, 0.5, 0.3543], ["H", 0.0, 0.8333, 0.3543], ["H", 1.0, 0.3333, 0.3543], ["Ga", 0.0006, 0.4969, 0.0002], ["Ga", 0.1676, 0.833, 0.0021], ["Ga", 0.0038, 0.9964, 0.0008], ["Ga", 0.171, 0.335, 0.001], ["Ga", 0.336, 0.6667, 0.9999], ["Ga", 0.3411, 0.1679, 0.9995], ["Ga", 0.504, 0.5023, 0.0], ["Ga", 0.6658, 0.8329, 0.0023], ["Ga", 0.4997, 0.999, 0.0007], ["Ga", 0.6706, 0.337, 0.0002], ["Ga", 0.8326, 0.668, 0.0007], ["Ga", 0.8418, 0.1633, 0.9974], ["N", 0.1677, 0.6637, 0.0136], ["N", 0.3353, 0.0009, 0.0149], ["N", 0.1717, 0.1669, 0.0131], ["N", 0.3366, 0.5015, 0.0146], ["N", 0.4992, 0.8335, 0.0153], ["N", 0.504, 0.3351, 0.0148], ["N", 0.6682, 0.6679, 0.0153], ["N", 0.8369, 0.9985, 0.0142], ["N", 0.6732, 0.1675, 0.0118], ["N", 0.8379, 0.5028, 0.0144], ["N", 0.9996, 0.8305, 0.0155], ["N", 0.0018, 0.3316, 0.0141], ["Ga", 0.1668, 0.6658, 0.0572], ["Ga", 0.3339, 0.0007, 0.0577], ["Ga", 0.1678, 0.1668, 0.057], ["Ga", 0.3342, 0.5006, 0.0575], ["Ga", 0.4994, 0.8331, 0.0579], ["Ga", 0.5005, 0.3338, 0.0575], ["Ga", 0.6667, 0.6665, 0.0579], ["Ga", 0.834, 0.0003, 0.0574], ["Ga", 0.6682, 0.167, 0.0564], ["Ga", 0.8341, 0.5007, 0.0574], ["Ga", 0.9993, 0.8327, 0.058], ["Ga", 0.9998, 0.3328, 0.0572], ["N", 0.0, 0.5, 0.0716], ["N", 0.1667, 0.8333, 0.0716], ["N", 0.0, 0.0, 0.0716], ["N", 0.1667, 0.3333, 0.0716], ["N", 0.3333, 0.6667, 0.0716], ["N", 0.3333, 0.1667, 0.0716], ["N", 0.5, 0.5, 0.0716], ["N", 0.6667, 0.8333, 0.0716], ["N", 0.5, 0.0, 0.0716], ["N", 0.6667, 0.3333, 0.0716], ["N", 0.8333, 0.6667, 0.0716], ["N", 0.8333, 0.1667, 0.0716], ["Ga", 0.0, 0.5, 0.1149], ["Ga", 0.1667, 0.8333, 0.1149], ["Ga", 0.0, 0.0, 0.1149], ["Ga", 0.1667, 0.3333, 0.1149], ["Ga", 0.3333, 0.6667, 0.1149], ["Ga", 0.3333, 0.1667, 0.1149], ["Ga", 0.5, 0.5, 0.1149], ["Ga", 0.6667, 0.8333, 0.1149], ["Ga", 0.5, 0.0, 0.1149], ["Ga", 0.6667, 0.3333, 0.1149], ["Ga", 0.8333, 0.6667, 0.1149], ["Ga", 0.8333, 0.1667, 0.1149], ["N", 0.1667, 0.6667, 0.1291], ["N", 0.3333, 1.0, 0.1291], ["N", 0.1667, 0.1667, 0.1291], ["N", 0.3333, 0.5, 0.1291], ["N", 0.5, 0.8333, 0.1291], ["N", 0.5, 0.3333, 0.1291], ["N", 0.6667, 0.6667, 0.1291], ["N", 0.8333, 1.0, 0.1291], ["N", 0.6667, 0.1667, 0.1291], ["N", 0.8333, 0.5, 0.1291], ["N", 0.0, 0.8333, 0.1291], ["N", 1.0, 0.3333, 0.1291], ["Ga", 0.1667, 0.6667, 0.1724], ["Ga", 0.3333, 1.0, 0.1724], ["Ga", 0.1667, 0.1667, 0.1724], ["Ga", 0.3333, 0.5, 0.1724], ["Ga", 0.5, 0.8333, 0.1724], ["Ga", 0.5, 0.3333, 0.1724], ["Ga", 0.6667, 0.6667, 0.1724], ["Ga", 0.8333, 1.0, 0.1724], ["Ga", 0.6667, 0.1667, 0.1724], ["Ga", 0.8333, 0.5, 0.1724], ["Ga", 0.0, 0.8333, 0.1724], ["Ga", 1.0, 0.3333, 0.1724], ["N", 0.0, 0.5, 0.1866], ["N", 0.1667, 0.8333, 0.1866], ["N", 0.0, 0.0, 0.1866], ["N", 0.1667, 0.3333, 0.1866], ["N", 0.3333, 0.6667, 0.1866], ["N", 0.3333, 0.1667, 0.1866], ["N", 0.5, 0.5, 0.1866], ["N", 0.6667, 0.8333, 0.1866], ["N", 0.5, 0.0, 0.1866], ["N", 0.6667, 0.3333, 0.1866], ["N", 0.8333, 0.6667, 0.1866], ["N", 0.8333, 0.1667, 0.1866], ["Ga", 0.0, 0.5, 0.2299], ["Ga", 0.1667, 0.8333, 0.2299], ["Ga", 0.0, 0.0, 0.2299], ["Ga", 0.1667, 0.3333, 0.2299], ["Ga", 0.3333, 0.6667, 0.2299], ["Ga", 0.3333, 0.1667, 0.2299], ["Ga", 0.5, 0.5, 0.2299], ["Ga", 0.6667, 0.8333, 0.2299], ["Ga", 0.5, 0.0, 0.2299], ["Ga", 0.6667, 0.3333, 0.2299], ["Ga", 0.8333, 0.6667, 0.2299], ["Ga", 0.8333, 0.1667, 0.2299], ["N", 0.1667, 0.6667, 0.2441], ["N", 0.3333, 1.0, 0.2441], ["N", 0.1667, 0.1667, 0.2441], ["N", 0.3333, 0.5, 0.2441], ["N", 0.5, 0.8333, 0.2441], ["N", 0.5, 0.3333, 0.2441], ["N", 0.6667, 0.6667, 0.2441], ["N", 0.8333, 1.0, 0.2441], ["N", 0.6667, 0.1667, 0.2441], ["N", 0.8333, 0.5, 0.2441], ["N", 0.0, 0.8333, 0.2441], ["N", 1.0, 0.3333, 0.2441], ["H", 0.3333, 1.0, 0.2666], ["H", 0.1667, 0.1667, 0.2666], ["H", 0.3333, 0.5, 0.2666], ["H", 0.5, 0.8333, 0.2666], ["H", 0.6667, 0.6667, 0.2666], ["H", 0.6667, 0.1667, 0.2666], ["H", 0.8333, 0.5, 0.2666], ["H", 0.0, 0.8333, 0.2666], ["H", 1.0, 0.3333, 0.2666], ["Ti", 0.6712, 0.6655, 0.9325], ["Ti", 0.1328, 0.7825, 0.795], ["O", 0.2738, 0.9602, 0.9128], ["O", 0.8114, 0.8177, 0.7031], ["Al", 0.6753, 0.3767, 0.8842], ["Ti", 0.9948, 0.2888, 0.6842], ["O", 0.7957, 0.5075, 0.8566], ["N", 0.1306, 0.7035, 0.7591], ["O", 0.351, 0.6719, 0.9586], ["Ti", 0.8326, 0.4541, 0.6957], ["N", 0.6842, 0.3474, 0.7999], ["Ti", 0.8433, 0.512, 0.9394], ["O", 0.0735, 0.025, 0.9081], ["O", 0.1815, 0.3645, 0.9602], ["O", 0.2616, 0.9603, 0.7742], ["O", 0.5062, 0.6675, 0.9164], ["O", 0.989, 0.646, 0.6958], ["O", 0.4831, 0.9716, 0.9602], ["Ti", 0.7492, 0.1952, 0.7931], ["O", 0.3617, 0.3594, 0.9155], ["Al", 0.283, 0.859, 0.7453], ["O", 0.1255, 0.0925, 0.7553], ["O", 0.4264, 0.6893, 0.8572], ["O", 0.8099, 0.6576, 0.9595], ["O", 0.6729, 0.834, 0.6583], ["N", 0.8672, 0.3141, 0.7077], ["O", 0.4448, 0.8577, 0.755], ["O", 0.4886, 0.6704, 0.7006], ["O", 0.4868, 0.5242, 0.6593], ["Ti", 0.4537, 0.0481, 0.9243], ["O", 0.6719, 0.3504, 0.668], ["O", 0.512, 0.937, 0.9083], ["O", 0.4347, 0.1261, 0.7094], ["O", 0.2056, 0.4597, 0.8221], ["Al", 0.3357, 0.5127, 0.683], ["O", 0.8311, 0.4853, 0.7403], ["N", 0.5089, 0.5094, 0.9585], ["O", 0.9894, 0.3853, 0.7724], ["O", 0.9522, 0.5986, 0.8008], ["Ti", 0.2595, 0.6299, 0.8412], ["O", 0.8533, 0.8602, 0.7624], ["O", 0.9693, 0.0298, 0.8518], ["Ti", 0.7003, 0.7228, 0.7782], ["O", 0.9458, 0.1189, 0.7116], ["O", 0.5698, 0.2555, 0.8571], ["Ti", 0.0889, 0.1518, 0.8777], ["O", 0.8419, 0.4268, 0.9044], ["O", 0.8944, 0.1573, 0.9581], ["O", 0.3548, 0.1753, 0.6633], ["O", 0.8157, 0.1026, 0.7682], ["Ti", 0.6529, 0.6569, 0.6838], ["Ti", 0.7713, 0.1427, 0.7322], ["Al", 0.1846, 0.0722, 0.7906], ["O", 0.6454, 0.8296, 0.9617], ["O", 0.9874, 0.6903, 0.9172], ["Al", 0.5305, 0.8014, 0.7279], ["O", 0.6666, 0.5124, 0.9118], ["O", 0.1793, 0.4765, 0.9138], ["O", 0.0761, 0.9196, 0.7127], ["O", 0.5543, 0.6883, 0.7524], ["Ti", 0.9808, 0.9876, 0.735], ["O", 0.0004, 0.781, 0.8625], ["O", 0.6672, 0.9641, 0.7134], ["Ti", 0.4939, 0.3428, 0.9376], ["O", 0.5932, 0.7891, 0.8059], ["O", 0.1238, 0.2021, 0.8025], ["Ti", 0.1016, 0.8814, 0.93], ["O", 0.5077, 0.3263, 0.7403], ["O", 0.2957, 0.6444, 0.6603], ["O", 0.7393, 0.7763, 0.8621], ["O", 0.3494, 0.1935, 0.8099], ["O", 0.1117, 0.6039, 0.8651], ["O", 0.9663, 0.9619, 0.6603], ["Ti", 0.5026, 0.8179, 0.9391], ["Ti", 0.9664, 0.6155, 0.8778], ["O", 0.6856, 0.377, 0.9601], ["Ti", 0.3483, 0.5, 0.9323], ["Al", 0.7828, 0.5275, 0.8172], ["Ti", 0.0491, 0.314, 0.8021], ["O", 0.2371, 0.2728, 0.8588], ["O", 0.286, 0.8313, 0.7064], ["Ti", 0.4777, 0.8709, 0.7977], ["O", 0.0612, 0.9095, 0.8094], ["N", 0.4996, 0.4901, 0.8334], ["Ti", 0.4695, 0.4768, 0.7471], ["O", 0.1787, 0.3595, 0.6634], ["O", 0.1542, 0.8352, 0.9625], ["Ti", 0.166, 0.6425, 0.6881], ["O", 0.3896, 0.1837, 0.9596], ["O", 0.652, 0.5408, 0.7683], ["N", 0.5692, 0.0624, 0.8086], ["O", 0.1537, 0.858, 0.6597], ["Ti", 0.9111, 0.8486, 0.8408], ["O", 0.9948, 0.4704, 0.6634], ["O", 0.645, 0.5108, 0.7032], ["Ti", 0.3295, 0.3591, 0.8205], ["Ti", 0.0405, 0.3508, 0.9352], ["Ti", 0.5219, 0.2063, 0.8203], ["Ti", 0.477, 0.3081, 0.6971], ["Ti", 0.3426, 0.001, 0.6808], ["O", 0.8088, 0.6703, 0.6593], ["Ti", 0.9816, 0.8113, 0.6819], ["O", 0.5536, 0.2374, 0.9121], ["O", 0.0139, 0.9766, 0.9603], ["O", 0.368, 0.3909, 0.7084], ["Ti", 0.9259, 0.026, 0.9321], ["O", 0.7995, 0.8517, 0.9205], ["O", 0.4691, 0.9899, 0.6598], ["Al", 0.9772, 0.5351, 0.7646], ["O", 0.192, 0.5219, 0.7077], ["O", 0.9917, 0.2016, 0.9069], ["N", 0.2954, 0.7716, 0.8135], ["O", 0.7746, 0.6898, 0.8146], ["Al", 0.6676, 0.3785, 0.7591], ["O", 0.9718, 0.466, 0.9583], ["O", 0.8851, 0.2407, 0.822], ["N", 0.8644, 0.1495, 0.6601], ["Ti", 0.5787, 0.6793, 0.8414], ["O", 0.3599, 0.4205, 0.7771], ["O", 0.6774, 0.214, 0.752], ["Ti", 0.8124, 0.9771, 0.6797]]}, "definitions": "The barrier for holes is the channel's valence edge less the insulator's, and that for electrons is the insulator's conduction edge less the channel's. By our own rule, the glass's valence edge passes over one filled level for every 20 anions, which in oxides usually puts it 0.2 to 0.7 eV under the highest, and with nitrogen can put it further. Its conduction edge passes over up to as many empty levels that are spread over fewer than ten atoms.", "run_times": ["r²SCAN and HSE06 on the channel's crystal (4 atoms): 11 s on 16 vCPUs (Intel Xeon).", "melt, quench and vibrations of the glass with PET-MAD, 6 runs (112 atoms): 1,138 to 1,196 s each on 4 vCPUs (Intel Xeon).", "r²SCAN relaxation of the glass in the DFT code, 6 runs (112 atoms): 337 to 763 s each on 16 vCPUs (AMD EPYC, Intel Xeon).", "levels of the glass in the DFT code, once with HSE06 and twice with dielectric-dependent PBE0, 6 runs (112 atoms): 339 to 1,018 s each on 16 vCPUs (AMD EPYC).", "melt and quench of the insulator on the channel with PET-MAD, 10 runs (289 atoms): 732 to 1,384 s each on 16 vCPUs (AMD EPYC, Intel Xeon).", "r²SCAN relaxation of the stack in the DFT code, 10 runs (379 atoms): 357 to 1,357 s each on 16 vCPUs (AMD EPYC, Intel Xeon)."]}